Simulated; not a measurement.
{"what": "Modifying a surface, as before an etch: added Cl, on bare 4H-SiC(11-20)", "coverage": "12 Cl atoms in the cell, which is 11.2 per nm², or 6 for each (1×1) cell of the unreconstructed face", "series": "The coverage changes, through 2, 4, 8, 12, 16 and 20 in the cell.", "method": "Plane-wave PAW DFT in our DFT code, with a smooth cutoff centred on 570 eV, a Γ-centred 3×3 mesh, a dipole correction, and Gaussian smearing of 0.02 eV, extrapolated to zero. Slabs and gases were relaxed in r²SCAN+rVV10. RPBE, rev-vdW-DF2 and HSE06 are single points on the r²SCAN+rVV10 structures and lattice, and of those only rev-vdW-DF2 has dispersion. The cell keeps the untreated lattice, so a modified layer can be strained. Energies have no zero-point, thermal or spin–orbit terms, and none is a barrier. Each slab's energy had a search for lower electronic states, spin-polarised ones included (a lighter one in HSE06). Each gas is the lowest of a few shapes, in each functional's own lowest spin, which needn't be the measured ground state.", "starting_surface": "C₅₆Si₅₆, over 107.2 Å². The slab was cut from the bulk crystal, with 7 atomic layers and a bare, relaxed back. The lowest 3 are held. The best arrangements from annealing with the learned potential PET-MAD-S were at most 0.01 eV lower in DFT.", "search": "Basin hopping with short anneals, on the learned potentials PET-MAD-XS and PET-MAD-S (1.6), which have no spin, tried 12,331 structures, with the added atoms on the surface, in its bonds and beneath it. From the lowest, 400 more were tried on another learned potential. The lowest structures with other added elements were also tried here, first on a learned potential. The surface's own atoms could move, but none was added or lost. A structure didn't count if a molecule had come off, if two like added atoms had bonded, if one lay among the held atoms, or if it stood over 6 Å above the starting top. DFT calculated 20 of them and relaxed 10, with PET-MAD-S choosing the optimiser's steps. DFT ranked them without spin, apart from the few that had a search for lower states, and then tried 1 of the others again with spin. The lowest in this cell needn't be the real surface's form, nor one that it can reach.", "known_errors": "This kind's check against measurements passed for structures, and missed for energies and levels. In r²SCAN+rVV10, 25 bond lengths of adatoms on metals, Si and Ge were off by a mean 1.3% (0.03 Å), and the commonest site was right in all 30 layers, though for I on Ni(100) the lowest structure was a rebuilt one, and not the measured overlayer. It overbound H, O, Cl and I on metals by a mean 12% of the bond to the free atom (0.41 eV in 14 cases, against a mark of 8%), and by 28% in the four with a halogen. On those 14, rev-vdW-DF2 erred by 12% and RPBE by 5%. They take the lowest calculated coverage, which can be below the measured one. In r²SCAN+rVV10, eight changes of a work function, ionisation energy or electron affinity were off by a mean 38% (0.51 eV, against a mark of 25%), and 11 of 12 measured signs were right. The largest error was 87% (2.6 eV), for O on diamond, where the search found a rebuilt layer that the real surface needn't have. No binding energy was checked on a semiconductor. Against nine measured enthalpies of reactions among main-group gases, the bare electronic energies were off by a mean 2% (0.16 eV) in r²SCAN+rVV10, 8% in RPBE, 5% in rev-vdW-DF2 and 2% in HSE06. Against four of tungsten's fluorides, which also lack spin–orbit coupling, r²SCAN+rVV10 overbound by a mean 7% (0.9 eV). Removal energies haven't been checked against measurements, and aren't etch rates. They can jump by several eV between coverages, with how well the hole heals. Of about 1,600 whose remaining atoms another calculation also reached, a fifth were over 10% lower with the rest in its lowest known form. RPBE's removal energies can be far below the others'. In one test each on Si, TiN and HfO₂, relaxing the slabs in RPBE at its own volume raised them by 1, 5 and 19% (up to 0.65 eV), which closed under a fifth of that difference. A second search, twice as hard and from another seed, ended over 0.05 eV a cell above or below the first in 3 of 78 plain overlayers, and in 33 of 76 rebuilt layers. Those 33 differed by a median 3% of the mean reaction energy (0.04 eV), and four by over 10%. On the same structures and one k-point, VASP differed from our DFT code by a mean 0.7% in both 173 reaction energies (0.01 eV) and 100 removal energies (0.03 eV). Lower structures can still have been missed. A rebuilt layer's shift of levels depends on the structure that its search ended in, which all the methods share. In 76 such layers a second search moved it by a mean 22% (0.24 eV) in r²SCAN+rVV10, and by up to 2 eV, with a change of sign. It moved 78 plain overlayers' shifts by a mean 4%, and seven of those by 0.05 to 0.5 eV.", "lowest_structure_in_r²SCAN+rVV10": "Back bonds broken in the cell: 11. Added atoms that lie beneath a neighbour: 0. Atoms other than H, N, O, S and halogens that lie over 1.2 Å from the starting places that they best match: 4 C (up to 5.0 Å; 1 lifted by over 1.5 Å, and at most 1.5) and 2 Si (up to 5.0 Å; 2 lifted by over 1.5 Å, and at most 3.5). New bonds among the surface's own atoms: 4 C–C and 2 C–Si.", "reaction_energies_eV (negative is downhill)": [{"reaction": "1/2 Cl₂(g) → Cl(surface)", "mean_from_the_starting_surface": {"r²SCAN+rVV10": -2.03, "RPBE": -1.57, "rev-vdW-DF2": -1.88, "HSE06": -1.79}, "methods_on_its_sign": "they agree", "mean_from_8_to_12_in_the_cell": {"r²SCAN+rVV10": -1.24, "RPBE": -1.34, "rev-vdW-DF2": -1.48, "HSE06": -1.26}}, {"reaction": "Cl(g) → Cl(surface)", "mean_from_the_starting_surface": {"r²SCAN+rVV10": -3.34, "RPBE": -2.87, "rev-vdW-DF2": -3.29, "HSE06": -3.1}, "methods_on_its_sign": "they agree"}, {"reaction": "HCl(g) → Cl(surface) + 1/2 H₂(g)", "mean_from_the_starting_surface": {"r²SCAN+rVV10": -1.07, "RPBE": -0.67, "rev-vdW-DF2": -1.02, "HSE06": -0.81}, "methods_on_its_sign": "they agree"}], "taking_off_an_atom": {"about": "The energy to take one atom of the surface into the gas, alone or with ligands from within 5 Å. PET-MAD-S ranked up to 12 unlike atoms that have enough within that reach, mostly with only their own and the nearest others, and DFT relaxed what the easiest of those left behind. That had no further search, so each value is an upper bound on its reaction's energy in this cell. A lone atom was taken from a modified site. Bonds and moves are net changes, since a like atom can drop into the hole. Only these products were tried.", "from_this_surface": [{"leaves_as": "SiCl₃(g)", "its_unpaired_electrons_in_r²SCAN+rVV10": 1, "energy_eV": {"r²SCAN+rVV10": 2.67, "RPBE": 1.64, "rev-vdW-DF2": 2.68, "HSE06": 2.1}, "methods_on_the_sign": "they agree", "bonds_cut": {"C–Si": 1}, "its_ligands": "It had 3 of its 3 ligands already.", "atoms_tried": 6, "largest_move_of_the_rest_Å": 0.49}, {"leaves_as": "SiCl₄(g)", "its_unpaired_electrons_in_r²SCAN+rVV10": 0, "energy_eV": {"r²SCAN+rVV10": 1.87, "RPBE": 0.25, "rev-vdW-DF2": 1.84, "HSE06": 1.12}, "methods_on_the_sign": "they agree", "bonds_cut": {"Si–Cl": 2, "C–Si": 1}, "net_bonds_gained_by_the_rest": {"Si–Si": 1}, "its_ligands": "It had 3 of its 4 ligands, and took 1 from other atoms.", "atoms_tried": 6, "largest_move_of_the_rest_Å": 0.57}, {"leaves_as": "CCl₄(g)", "its_unpaired_electrons_in_r²SCAN+rVV10": 0, "energy_eV": {"r²SCAN+rVV10": 8.5, "RPBE": 6.5, "rev-vdW-DF2": 7.81, "HSE06": 7.75}, "methods_on_the_sign": "they agree", "bonds_cut": {"Si–Cl": 5, "C–Si": 2, "C–C": 1}, "net_bonds_gained_by_the_rest": {"Si–Si": 2, "C–Si": 1}, "its_ligands": "It had none of its 4 ligands, and took 4 from other atoms.", "atoms_tried": 8, "largest_move_of_the_rest_Å": 1.36}], "from_the_starting_surface": [{"leaves_as": "Si(g)", "its_unpaired_electrons_in_r²SCAN+rVV10": 2, "energy_eV": {"r²SCAN+rVV10": 7.31, "RPBE": 6.17, "rev-vdW-DF2": 6.78, "HSE06": 7.17}, "methods_on_the_sign": "they agree", "bonds_cut": {"C–Si": 3}, "net_bonds_gained_by_the_rest": {"C–C": 2, "C–Si": -2}, "atoms_tried": 3, "largest_move_of_the_rest_Å": 2.42, "with_the_rest_in_its_lowest_known_form": {"about": "Another calculation reached a lower structure of the remaining atoms, by taking SiS off the surface with added S (1 in the cell). Getting there from this one may take several hops, which weren't calculated.", "energy_eV": {"r²SCAN+rVV10": 7.08, "RPBE": 5.91, "rev-vdW-DF2": 6.54, "HSE06": 6.98}}}]}, "the_modified_layer": {"about": "All in r²SCAN+rVV10, as means over each group. For the surface's own atoms, two numbers are the values before and after the modification. Bonds are judged by distance. A back bond joins two of the starting surface's atoms, other than H and terminal groups, and counts as broken once it's 25% longer or another atom has gone into it. ICOHP (more negative for a stronger covalent bond, and not a bond energy) and the bond order ICOBI come from our DFT code's own, still provisional projection, and compare only between bonds of the same elements. Bader's charges are left out where their basins are in doubt. Löwdin's depend on the projection, and show only trends.", "added_atoms": [{"atoms": "9 Cl, bonded to 1 Si", "height_over_those_Å": 1.29, "Bader_charge_e": -0.77, "Löwdin_charge_e": -0.21, "Cl–Si": {"length_Å": 2.044, "range_Å": [2.01, 2.08], "ICOHP_eV": -7.59, "ICOBI": 0.88}}, {"atoms": "3 Cl, bonded to 2 Si", "height_over_those_Å": 1.03, "Bader_charge_e": -0.8, "Löwdin_charge_e": -0.04, "Cl–Si": {"length_Å": 2.22, "range_Å": [2.16, 2.28], "ICOHP_eV": -4.93, "ICOBI": 0.57}}], "lowest_and_highest_added_atom_over_the_starting_top_Å": [0.19, 4.35], "mean_distance_to_the_nearest_like_added_atom_Å": {"Cl": 3.19}, "the_surface's_atoms": [{"atoms": "8 Si, bonded to 1 Cl of the added atoms", "rise_Å": 0.07, "Bader_charge_e": [2.81, 2.81], "change_of_Löwdin_charge_e": -0.05, "back_bonds_an_atom": {"before": 3.4, "kept": 2.9, "broken": 0.5, "new": {"Si": 0.1}}, "kept_back_bonds": {"to": "C", "length_Å": [1.83, 1.85], "ICOHP_eV": [-7.95, -7.52], "ICOBI": [0.944, 0.867]}}, {"atoms": "1 Si, bonded to 2 Cl of the added atoms", "rise_Å": 0.31, "Bader_charge_e": [2.74, 2.89], "change_of_Löwdin_charge_e": -0.02, "back_bonds_an_atom": {"before": 3.0, "kept": 2.0, "broken": 1.0}, "kept_back_bonds": {"to": "C", "length_Å": [1.796, 1.802], "ICOHP_eV": [-8.43, -8.17], "ICOBI": [1.054, 0.987]}}, {"atoms": "1 lifted Si, bonded to 2 Cl of the added atoms", "rise_Å": 3.15, "Bader_charge_e": [2.76, 2.9], "change_of_Löwdin_charge_e": -0.08, "back_bonds_an_atom": {"before": 3.0, "kept": 1.0, "broken": 2.0, "new": {"C": 1.0}}, "kept_back_bonds": {"to": "C", "length_Å": [1.764, 1.802], "ICOHP_eV": [-9.29, -6.28], "ICOBI": [1.121, 0.826]}}, {"atoms": "1 lifted Si, bonded to 3 Cl of the added atoms", "rise_Å": 3.48, "Bader_charge_e": [2.76, 3.02], "change_of_Löwdin_charge_e": 0.0, "back_bonds_an_atom": {"before": 3.0, "kept": 0.0, "broken": 3.0, "new": {"C": 1.0}}}], "broken_back_bonds_in_the_cell": 11}, "levels_eV": {"about": "The edges are the highest filled and lowest empty levels on the mesh, from the vacuum over the top face. The whole slab's are often states of its untreated back, so the upper half's take only levels with a third or more of their weight above about the starting slab's middle, and can jump by 1 eV or more as a level crosses that share. They are a thin slab's, which may be surface states, and aren't the bulk's ionisation energy or electron affinity.", "edges": {"r²SCAN+rVV10": {"before": {"whole_slab": [-5.64, -4.63], "upper_half": [-5.64, -4.63]}, "after": {"whole_slab": [-5.47, -4.52], "upper_half": [-5.47, -4.46]}}, "HSE06": {"before": {"whole_slab": [-5.95, -4.39], "upper_half": [-5.95, -4.39]}, "after": {"whole_slab": [-5.86, -4.36], "upper_half": [-5.86, -4.24]}}}, "rise_of_the_vacuum_level_over_the_held_atoms'_potential": {"r²SCAN+rVV10": 0.04, "RPBE": 0.11, "rev-vdW-DF2": 0.02, "HSE06": 0.13}}, "other_structures": {"others_that_r²SCAN+rVV10_relaxed_to_within_0.01_to_0.2_eV_a_cell": 1, "some_with_other_sites_or_bonds (which needn't be the next lowest)": [{"r²SCAN+rVV10_energy_above_this_one_eV_a_cell": 2.23, "added_atoms": "8 Cl bonded to 1 Si; 4 Cl bonded to 1 C. Broken bonds of the surface's own: 0."}]}, "structure": {"about": "Relaxed in r²SCAN+rVV10, in Cartesian Å, and without its 64 deepest atoms.", "cell": [[10.652, 0.0, 0.0], [0.0, 10.068, 0.0], [0.0, 0.0, 29.0]], "added": ["Cl 9.38 9.04 15.64", "Cl 2.92 9.35 15.56", "Cl 9.20 5.80 15.12", "Cl 1.92 6.24 15.06", "Cl 5.15 6.99 14.99", "Cl 8.11 3.14 13.12", "Cl 6.14 0.55 13.09", "Cl 0.87 0.54 13.07", "Cl 3.91 3.55 12.82", "Cl 1.77 5.61 11.50", "Cl 6.95 5.59 11.50", "Cl 0.08 3.23 11.48"], "others": ["Si 3.28 7.65 14.54", "Si 9.27 7.62 14.21", "C 3.20 7.90 12.71", "C 8.43 7.88 12.67", "C 9.81 7.89 12.51", "C 4.36 7.98 12.15", "C 0.02 8.20 11.35", "Si 1.85 7.76 11.34", "C 5.39 8.25 11.34", "Si 8.67 2.35 11.32", "Si 7.20 7.73 11.32", "Si 10.60 0.05 11.28", "Si 5.29 0.12 11.25", "C 8.93 0.64 11.16", "C 3.65 0.74 11.15", "Si 3.94 2.50 11.03", "C 7.90 3.15 9.82", "Si 2.73 0.06 9.77", "C 2.68 8.21 9.76", "Si 6.06 2.51 9.76", "C 0.93 0.62 9.75", "C 8.00 8.18 9.74", "Si 8.03 0.02 9.73", "Si 9.78 7.49 9.73", "C 6.26 0.61 9.72", "C 2.72 3.17 9.72", "C 9.70 5.70 9.65", "Si 1.00 2.47 9.64", "Si 4.40 7.46 9.62", "Si 8.09 4.99 9.62", "C 4.41 5.69 9.62", "Si 2.80 5.00 9.57", "Si 10.62 5.05 8.23", "C 10.64 3.14 8.23", "Si 8.85 2.48 8.23", "C 0.01 8.19 8.21", "Si 1.77 7.56 8.20", "C 1.75 5.66 8.20", "Si 7.12 7.53 8.20", "Si 0.01 10.07 8.20", "C 7.08 5.64 8.19", "C 5.35 8.19 8.19", "Si 5.31 5.03 8.19", "Si 5.34 0.01 8.19", "C 8.88 0.60 8.16", "C 3.55 0.61 8.15", "C 5.32 3.14 8.14", "Si 3.57 2.50 8.13"]}, "second_code": {"method": "r²SCAN+rVV10 single points on the same structures, in our DFT code and in VASP (600 eV), in eV. Both use one k-point, so they compare the codes and aren't converged values.", "1/2 Cl₂(g) → Cl(surface)": {"our DFT code": -2.03, "VASP": -2.03}, "taking off SiCl₄(g)": {"our DFT code": 1.88, "VASP": 1.87}}, "run_times": ["r²SCAN+rVV10 relaxation of the starting surface in our DFT code, with other functionals' single points (112 atoms): 855 s on 16 vCPUs (Intel Xeon).", "r²SCAN+rVV10 relaxations of a gas in our DFT code, with other functionals' single points, 8 runs (1 to 5 atoms): 29 to 470 s each on 8 vCPUs (AMD EPYC).", "relaxations with the treatment undone, on the learned potential PET-MAD-S (1.6): 34 s on 16 vCPUs (AMD EPYC 9755).", "r²SCAN+rVV10 relaxations of the surfaces that products leave behind, in our DFT code, with other functionals' single points, 2 runs (111 to 119 atoms): 4,092 to 5,894 s each on 16 vCPUs (Intel Xeon).", "HSE06 single points in our DFT code, from r²SCAN+rVV10's states, 2 runs (112 to 124 atoms): 55 to 110 s each on one H100.", "basin hopping on the learned potentials PET-MAD-XS and PET-MAD-S (1.6), 2 runs (124 atoms): 2,930 to 3,207 s each on 16 vCPUs (AMD EPYC).", "relaxations with a learned potential, and not DFT, 8 runs (124 atoms): 1 to 28 s each on one shared H100.", "r²SCAN+rVV10 relaxations of a coverage's candidates in our DFT code, with other functionals' single points, 2 runs (124 atoms): 1,095 to 12,390 s each on 16 vCPUs (Intel Xeon, Intel Xeon 6975P-C).", "a look for atoms to remove, on the learned potential PET-MAD-S (1.6): 61 s on 16 vCPUs (AMD EPYC 9755).", "single point with r²SCAN+rVV10 in our DFT code, 3 runs (112 to 124 atoms): 53 to 150 s each on 16 vCPUs (AMD EPYC, Intel Xeon)."]}